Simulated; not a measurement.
{"property": "formation energy and charge levels of a defect in a 2D semiconductor or insulator", "host": "monolayer ZrSe₂ (1T)", "formula": "ZrSe2", "defect": "Sn on a site of Zr", "symbol": "Sn_Zr", "series": ["Atoms on a site of Zr, in monolayer ZrSe₂, with what is put in changing", "Monolayers with Sn on the site of a cation, with the host changing"], "method": "Plane-wave PAW DFT in our DFT code, on a free-standing monolayer that repeats only in its plane, with no symmetry and no vibrations. r²SCAN+rVV10 made 67 rough relaxations in a cell of 36 sites at one k-point, from different sites, remade bonds, random moves and net spins, and from the lowest neutral shapes among 120 relaxations in a learned potential. The search had no starts from the learned potential PET-MAD. In 3,051 other cases its starts gave a neutral form over 0.1 eV (4% of a typical gap) below the other first starts' in 1.0%, and such a form of another defect in 2.4%. That test covered only neutral states. r²SCAN+rVV10 relaxed the lowest few at each charge in the main cell of 108 sites at Γ, and HSE06, which has no dispersion here, relaxed the lowest few of those, and each charge's shape at the next. r²SCAN+rVV10 also tried HSE06's lowest. rev-vdW-DF2 relaxed only r²SCAN+rVV10's lowest, or failing that HSE06's. Each of these three functionals has its own lattice, which is held. Forces were brought under 0.025 eV/Å. The charges from −2 to +2 were tried. The screened hybrid is a single point on HSE06's structure. It is r²SCAN with a share of exact exchange that follows the sheet's calculated screening, from 7% at short range to 100% at long range. Spin–orbit coupling is only in the values that name it, which are single points with any moment along the normal. Each listed charge's lowest state in the main cell was tested by our DFT code's search for lower electronic states. A charged cell is corrected to a lone defect by our own form of the dielectric-slab correction (after Komsa and others, Phys. Rev. X 4, 031044), with r²SCAN+rVV10's static polarisabilities and the far atoms' potentials.", "lab_check_and_known_error": "This kind missed its lab check for levels, sites and ionisation energies, and passed it for the type of doping. The levels were measured by tunnelling in Mo and W dichalcogenides on substrates, while these sheets are free, and are themselves uncertain by 0.1 to 0.35 eV. With spin–orbit shifts added, HSE06's one-electron levels missed 21 measured depths by 0.30 eV on average (14% of the gap, against a mark of 10%), mostly by being shallower, and ordered 87% of clearly different pairs rightly. Its charge transition levels missed 12 by 0.29 eV (15%), the screened hybrid's by 0.27 (14%), and both ordered only 55% rightly. HSE06 had the measured type of doping in 24 of 26 cases, and the site, shape or spin in 10 of 14, some of them measured on thicker crystals, and two hosts' ionisation energies missed by 3% on average. Before doubtful measurements were set aside those were 25 of 29, 10 of 15 and, for three hosts, 6%. No formation energy was checked against a measurement. In r²SCAN+rVV10, and mostly in Mo and W dichalcogenides, a cell about twice as large moved formation energies and levels by 0.02 eV on average (under 1% of the mean energy or gap), though a shallow carrier's can move by 0.2. In that functional VASP repeated 49 formation energies to 0.02 eV on average (0.7% of their mean size), and 99 levels to under 0.01 eV (0.3% of the gap). In 59 cases from across this kind, a search with three times the starts found an HSE06 state that was over 0.1 eV lower (4% of a typical gap) at 10 of 195 charges, by up to 0.85 eV, though at none in a Mo or W dichalcogenide.", "definitions": "A defect counts as named while its guests stay near their sites and no other atom leaves its own by most of a bond. Other defects of the same atoms, such as swaps, weren't searched in full. Charge transition levels are thermodynamic, between the lowest shapes and spins found at each charge, and include the weakly screened energy of charging a sheet in vacuum. Of the band gaps, only the screened hybrid's and G₀W₀'s have that energy too, so a level just beyond another method's edge (a negative depth) can be inside a free sheet's gap. The screened hybrid's depths can be a few tenths of an eV too large, as its gap is mostly wider than G₀W₀'s and lacks spin–orbit coupling. A substrate or a dielectric would narrow the gap, and make donors and acceptors shallower. A carrier spreads over the cell if its mean weight on the outer half of the atoms is over 60% of that on all. A charge that is only such a carrier isn't counted, and a method that doesn't hold a charge has no value for its levels. A defect that is positive at mid-gap acts as a donor, and one that is negative as an acceptor, while a neutral one may still be a deep trap. There two charges are given where a level lies within 0.1 eV, and a neutral defect's spread carrier counts as given up. The screening length is 2π times the in-plane polarisability. One-electron levels are Kohn–Sham eigenvalues above that method's valence band, aligned by the far atoms with no charge correction. They're among the ten bands on either side of the last filled one, less those that spread over the cell. Without spin or spin–orbit coupling each holds two electrons. HSE06's solid reservoirs have r²SCAN+rVV10's cells, which are scaled to its own minimum unless they hold layers, chains or molecules. In a limit that is rich in one of the host's elements, the monolayer sets the other's, and no further compound is considered. A method in which the monolayer is unstable against its elements has no such limits. Heights count from the bent sheet, and nearest atoms are in Å from the defect's middle, with z along the normal. Moments are Hirshfeld's. A small v is a vacancy.", "notes": ["Sn_Zr(+2) is counted, in r²SCAN+rVV10 and the runs that start from it, with another shape. There: One Sn lies 0.15 Å sideways from a site of Zr, with 6 Se at 2.68 (×3), 2.70, 2.74 and 2.80 Å and 2 Zr at 3.65 and 3.74 Å. Of the host's atoms, these have drawn together: Se–Se from 3.79 to 2.40 Å. Of the host's atoms, these have drawn apart: Se–Zr from 2.69 to 3.57 Å and Se–Zr from 2.69 to 3.73 Å. The sheet bends by 0.3 Å across the cell.", "At the charge +1, HSE06 didn't hold a further hole at the defect.", "In HSE06 the charge -2 is stable over less than 0.15 eV, which is within the method's error."], "host_values": {"lattice_constants_Å": {"HSE06": [3.792], "r²SCAN+rVV10": [3.793], "rev-vdW-DF2": [3.777]}, "bonds_in_HSE06_Å": {"Zr–Se": [2.69]}, "band_gap_eV": {"HSE06": 1.21, "screened hybrid": 1.82, "r²SCAN+rVV10": 0.84, "rev-vdW-DF2": 0.46, "r²SCAN+rVV10 with spin–orbit coupling": 0.69, "G₀W₀ from r²SCAN, on HSE06's structure": 1.74}, "valence_band_from_the_vacuum_eV": {"HSE06": -6.18, "screened hybrid": -6.5, "r²SCAN+rVV10": -5.99, "rev-vdW-DF2": -5.76, "r²SCAN+rVV10 with spin–orbit coupling": -5.83}, "static_screening_length_in_r²SCAN+rVV10_Å": 169.1, "carriers_trapped_by_the_perfect_sheet": {"about": "In the same cells and methods, the sheet with no defect was searched for a pair of holes or of electrons that traps itself, from joined atoms and broken bonds, and in HSE06 for a single carrier, from a few distortions. A positive depth means that they are lower trapped than in the band, and a negative one that the state is metastable. No barrier to trapping was calculated, and none of this was checked against a measurement.", "states": [{"carriers": "two holes", "structure_in_HSE06": "Of the host's atoms, these have drawn together: Se–Se from 3.79 to 2.39 Å. Of the host's atoms, these have drawn apart: Se–Zr from 2.69 to 3.69 Å (×2). The sheet bends by 0.3 Å across the cell.", "transition": "(+2/0)", "above_the_valence_band_eV": {"HSE06": -0.48, "screened hybrid": -0.25, "r²SCAN+rVV10": -0.73}}]}, "formation_energy_eV_per_formula_unit": {"HSE06": -4.71, "r²SCAN+rVV10": -4.49, "rev-vdW-DF2": -3.9}}, "formation_energy_when_neutral_eV": {"from α-Sn and hcp Zr": {"HSE06": 4.0, "r²SCAN+rVV10": 3.89, "rev-vdW-DF2": 3.61}, "on the two limits": "They are lower bounds, since a guest's own compounds with the host's elements may form first, which can raise them by several eV.", "Zr-rich, with Sn from α-Sn": {"HSE06": 4.0, "r²SCAN+rVV10": 3.89, "rev-vdW-DF2": 3.61}, "Se-rich, with Sn from α-Sn": {"HSE06": -0.71, "r²SCAN+rVV10": -0.6, "rev-vdW-DF2": -0.28}}, "charge_with_the_Fermi_level_at_mid_gap": {"HSE06": "0", "screened hybrid": "0", "r²SCAN+rVV10": "0", "rev-vdW-DF2": "0 or -1"}, "charges_stable_within_the_gap": {"HSE06": [0, -1, -2], "screened hybrid": [0, -1, -2]}, "charge_transition_levels": [{"transition": "(+2/0)", "caution": "Some of these results are doubtful; see the notes after them.", "from_the_vacuum_eV": {"HSE06": -6.54, "screened hybrid": -6.66, "r²SCAN+rVV10": -6.63, "rev-vdW-DF2": -6.48, "r²SCAN+rVV10 with spin–orbit coupling": -6.63}, "above_the_valence_band_eV": {"HSE06": -0.37, "screened hybrid": -0.17, "r²SCAN+rVV10": -0.65, "rev-vdW-DF2": -0.72, "r²SCAN+rVV10 with spin–orbit coupling": -0.79}, "below_the_conduction_band_eV": {"HSE06": 1.57, "screened hybrid": 1.99, "r²SCAN+rVV10": 1.49, "rev-vdW-DF2": 1.17, "r²SCAN+rVV10 with spin–orbit coupling": 1.48}, "notes_on_the_results": {"caution": ["In HSE06 and the screened hybrid the perfect sheet's own level for trapped holes is deeper than this one or within 0.2 eV of it, so in this step the defect holds them little better, if at all. At the charge +2, r²SCAN+rVV10 has another shape or spin than HSE06, and rev-vdW-DF2 starts from that. At the charge +2 the carrier is lower when spread over the cell in r²SCAN+rVV10, where a higher state that holds it is counted."]}}, {"transition": "(0/-1)", "from_the_vacuum_eV": {"HSE06": -5.27, "screened hybrid": -5.29, "r²SCAN+rVV10": -5.32, "rev-vdW-DF2": -5.47, "r²SCAN+rVV10 with spin–orbit coupling": -5.32}, "above_the_valence_band_eV": {"HSE06": 0.91, "screened hybrid": 1.21, "r²SCAN+rVV10": 0.67, "rev-vdW-DF2": 0.29, "r²SCAN+rVV10 with spin–orbit coupling": 0.52}, "below_the_conduction_band_eV": {"HSE06": 0.29, "screened hybrid": 0.62, "r²SCAN+rVV10": 0.18, "rev-vdW-DF2": 0.16, "r²SCAN+rVV10 with spin–orbit coupling": 0.17}}, {"transition": "(-1/-2)", "from_the_vacuum_eV": {"HSE06": -5.0, "screened hybrid": -5.01, "r²SCAN+rVV10": -5.02, "rev-vdW-DF2": -5.19, "r²SCAN+rVV10 with spin–orbit coupling": -5.02}, "above_the_valence_band_eV": {"HSE06": 1.18, "screened hybrid": 1.49, "r²SCAN+rVV10": 0.96, "rev-vdW-DF2": 0.57, "r²SCAN+rVV10 with spin–orbit coupling": 0.81}, "below_the_conduction_band_eV": {"HSE06": 0.03, "screened hybrid": 0.33, "r²SCAN+rVV10": -0.12, "rev-vdW-DF2": -0.11, "r²SCAN+rVV10 with spin–orbit coupling": -0.13}}], "agreement_of_the_methods": "HSE06, r²SCAN+rVV10 and rev-vdW-DF2 agree on the sign of the formation energy from the elements, and span 0.39 eV, or 10% of the largest. HSE06, screened hybrid, r²SCAN+rVV10 and rev-vdW-DF2 agree on its charge at mid-gap, though a level lies close to there. From the vacuum, the 4 functionals' (+2/0) levels span 0.18 eV, or 15% of HSE06's gap. From the vacuum, the 4 functionals' (0/-1) levels span 0.20 eV, or 17% of HSE06's gap. From the vacuum, the 4 functionals' (-1/-2) levels span 0.19 eV, or 16% of HSE06's gap.", "states": [{"charge": 2, "method": "HSE06", "net_spin_μB": 0, "structure": "One Se lies 0.19 Å inwards and 1.34 Å sideways from a site of Se, with 1 Se at 2.38 Å, 1 Sn at 2.58 Å and 1 Zr at 3.09 Å. From it, that site's other neighbours are 1 Zr at 4.07 Å. One Sn lies 1.05 Å along the normal and 0.20 Å sideways from a site of Zr, with 4 Se at 2.54 (×2), 2.55 and 2.58 Å. From it, that site's other neighbours are 2 Se at 3.53 and 3.70 Å. Those two sites are 2.69 Å apart. The sheet bends by 0.2 Å across the cell.", "Bader_charges_e": ["Se -0.42", "Sn +1.32"], "one_electron_levels_in_the_gap_eV": {"HSE06": [], "r²SCAN+rVV10 with spin–orbit coupling": ["0.51 (×2): empty"]}, "charge_correction_eV": 1.67, "nearest_atoms": ["Se 0.06 -0.38 -1.25", "Sn -0.88 -0.34 1.16", "Se -0.73 -2.61 -1.54", "Se -3.07 -1.50 1.65", "Se -1.16 2.08 1.88", "Se 1.08 -1.70 2.05", "Se -3.08 0.87 -1.57", "Zr 2.81 -0.60 0.13", "Zr 0.78 3.29 0.36", "Se 2.75 -2.71 -1.41", "Se 2.54 1.69 1.51", "Se 4.48 0.64 -1.47", "Se 2.59 3.96 -1.45", "Se -1.00 3.95 -1.42", "Zr -4.86 -0.26 -0.13", "Zr -3.08 2.91 -0.02", "Zr -3.01 -3.71 0.00", "Zr 0.93 -3.88 0.26"], "next_states_found": [{"higher_by_eV": {"HSE06": 0.03}, "net_spin_μB": 0, "structure": "One Sn lies 0.16 Å sideways from a site of Zr, with 6 Se at 2.68 (×3), 2.70, 2.73 and 2.81 Å and 2 Zr at 3.64 and 3.74 Å. Of the host's atoms, these have drawn together: Se–Se from 3.79 to 2.37 Å. Of the host's atoms, these have drawn apart: Se–Zr from 2.69 to 3.64 Å and Se–Zr from 2.69 to 3.79 Å. The sheet bends by 0.3 Å across the cell."}]}, {"charge": 0, "method": "HSE06", "net_spin_μB": 0, "structure": "One Sn lies on a site of Zr, with 6 Se at 2.70 Å.", "Bader_charges_e": ["Sn +1.43"], "one_electron_levels_in_the_gap_eV": {"HSE06": ["0.95: empty, 50% on Zr, 39% on Se, 11% on Sn"], "r²SCAN+rVV10 with spin–orbit coupling": ["0.44 (×2): empty"]}, "nearest_atoms": ["Sn 0.00 0.00 -0.01", "Se 0.00 2.20 1.56", "Se 0.00 -2.20 -1.57", "Se 1.91 1.10 -1.57", "Se -1.91 -1.10 1.57", "Se 1.91 -1.10 1.57", "Se -1.91 1.10 -1.57", "Zr -1.91 3.30 0.00", "Zr 3.81 0.00 0.00", "Zr 1.90 -3.30 0.00", "Zr -3.81 0.00 0.00", "Zr 1.90 3.30 0.00", "Zr -1.91 -3.30 0.00"]}, {"charge": -1, "method": "HSE06", "net_spin_μB": 1, "structure": "One Sn lies on a site of Zr, with 6 Se at 2.75 Å.", "largest_moments_μB": ["Sn 0.16", "Zr 0.06", "Zr 0.06", "Zr 0.06", "Zr 0.06", "Zr 0.06", "Zr 0.06"], "Bader_charges_e": ["Sn +1.27"], "one_electron_levels_in_the_gap_eV": {"HSE06": ["0.58: up, filled, 43% on Zr, 42% on Se, 15% on Sn", "0.95: down, empty, 47% on Zr, 40% on Se, 13% on Sn"], "r²SCAN+rVV10 with spin–orbit coupling": ["0.32: filled", "0.46: empty"]}, "charge_correction_eV": 0.41, "nearest_atoms": ["Sn 0.00 0.00 -0.01", "Se 0.00 2.27 1.56", "Se 1.96 -1.13 1.56", "Se -1.96 -1.13 1.56", "Se 1.96 1.14 -1.57", "Se 0.00 -2.27 -1.57", "Se -1.96 1.14 -1.57", "Zr 1.90 -3.29 -0.01", "Zr -1.90 3.29 0.00", "Zr 3.80 0.00 0.00", "Zr 1.90 3.29 0.00", "Zr -1.90 -3.29 -0.01", "Zr -3.80 0.00 0.00"]}, {"charge": -2, "method": "HSE06", "net_spin_μB": 0, "structure": "One Sn lies on a site of Zr, with 6 Se at 2.83 Å.", "Bader_charges_e": ["Sn +1.07"], "one_electron_levels_in_the_gap_eV": {"HSE06": ["0.54: filled, 44% on Se, 38% on Zr, 17% on Sn"], "r²SCAN+rVV10 with spin–orbit coupling": ["0.33 (×2): filled"]}, "charge_correction_eV": 1.64, "nearest_atoms": ["Sn 0.00 0.00 0.00", "Se -2.04 1.18 -1.56", "Se 2.04 -1.18 1.57", "Se 0.00 -2.36 -1.56", "Se 2.04 1.18 -1.56", "Se 0.00 2.36 1.57", "Se -2.04 -1.18 1.57", "Zr 1.90 -3.29 0.00", "Zr -1.90 3.29 0.01", "Zr 3.80 0.00 0.00", "Zr 1.90 3.29 0.01", "Zr -1.90 -3.28 0.00", "Zr -3.80 0.00 0.00"]}], "run_times": ["r²SCAN+rVV10 single point in our DFT code (36 atoms): 15 s on 4 vCPUs (AMD EPYC).", "r²SCAN+rVV10 rough relaxations of the search, up to eight in turn, in our DFT code, 17 runs (36 atoms): 32 to 742 s each on 4 vCPUs (AMD EPYC 9755).", "relaxations with a learned potential, and not DFT (36 atoms): 3 s on one shared H100.", "r²SCAN+rVV10 single point in our DFT code, 6 runs (108 atoms): 42 to 180 s each on 16 vCPUs (AMD EPYC, AMD EPYC 9755).", "r²SCAN+rVV10 relaxation in our DFT code, 9 runs (108 atoms): 161 to 398 s each on 16 vCPUs (AMD EPYC 9755, Intel Xeon Platinum 8488C).", "HSE06 single point in our DFT code (108 atoms): 16 s on one H200.", "HSE06 relaxation in our DFT code, 8 runs (108 atoms): 14 to 53 s each on one H100.", "HSE06 search for a lower electronic state in our DFT code, 5 runs (108 atoms): 38 to 53 s each on one H100.", "r²SCAN+rVV10 search for a lower electronic state in our DFT code, 5 runs (108 atoms): 409 to 475 s each on 16 vCPUs (AMD EPYC 9755, Intel Xeon 6975P-C).", "screened hybrid single point in our DFT code (108 atoms): 32 s on one H200.", "screened hybrid single point with a search for a lower electronic state in our DFT code, 4 runs (108 atoms): 51 to 119 s each on one H100.", "rev-vdW-DF2 single point in our DFT code (108 atoms): 57 s on 16 vCPUs (AMD EPYC).", "rev-vdW-DF2 relaxation with a search for a lower electronic state in our DFT code, 4 runs (108 atoms): 152 to 377 s each on 16 vCPUs (AMD EPYC 9755).", "r²SCAN+rVV10 spin–orbit single point in our DFT code (108 atoms): 15 s on one H200.", "r²SCAN+rVV10 spin–orbit single point with a search for a lower electronic state in our DFT code, 4 runs (108 atoms): 23 to 50 s each on one H100."]}